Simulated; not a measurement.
{"formula": "NbO(PO4)", "space_group": "Pnma", "property": "band gap", "method": {"name": "HSE06, without phonons or spin–orbit coupling, but for the values that name the coupling", "program": "dft"}, "notes": ["HSE06's band edges were sought on its k-mesh, at points where the ground state's bands lie at or near their edges, and where its own levels pointed to a narrower gap. So a place that symmetry doesn't fix is usually taken from those bands, and is only rough.", "Coordinates of k are in the reciprocal axes of the conventional cell.", "The remaining notes are on the crystal's structure and ground state.", "A crystal with this formula and space group has been made, but this one began from another, predicted structure, and needn't have the same arrangement of atoms."], "structure": {"cell": {"a": 7.553, "b": 6.466, "c": 7.504}, "sites": [["Nb", "4c", 0.1533, 0.25, 0.2409], ["P", "4c", 0.3774, 0.25, 0.6199], ["O", "4c", 0.0461, 0.25, 0.9938], ["O", "4c", 0.2128, 0.25, 0.4979], ["O", "4c", 0.3795, 0.25, 0.1758], ["O", "8d", 0.1263, 0.5581, 0.2381]], "relaxed_in": "r²SCAN", "starting_structure": "a calculated one from the Materials Project"}, "values": {"band_gap_eV": 4.85, "gap_type": "indirect", "valence_top_at": "zone-boundary point k = (0, 0, 0.5)", "conduction_bottom_at": "near k = (0, 0, 0.17)", "least_direct_gap_eV": 4.91, "least_direct_gap_at": "near k = (0.08, 0, 0.28)", "band_gap_with_spin_orbit_eV": 4.85}, "ground_state": {"method": "r²SCAN", "program": "dft", "energy_above_hull_meV_per_atom": 11, "band_gap_eV": 3.71, "magnetic_order": "none"}, "notes_on_the_results": {"notes": ["At their nearest, the two edges' k-points lie 0.28 Å⁻¹ apart.", "Spin–orbit coupling doesn't change the gap in r²SCAN on this structure, and so is taken not to change HSE06's.", "The remaining notes are on the crystal's structure and ground state.", "The crystal lies 11 meV per atom above another structure of this formula, a measured one (COD 8103499) in space group P2_1/c."], "on_the_method": {"known_error": "In our tests on 35 oxides of early transition metals to which it gave over 4 eV, HSE06's gap was always wider than the measured one, mostly an edge of absorption, by 1.0 eV on average."}}, "run_times": {"this_property": ["HSE06 single point with band energies (28 atoms, 3×3×3 k-mesh, bands at 10 k-points): 17 s on 16 vCPUs (AMD EPYC).", "r²SCAN+SOC single point with band energies (28 atoms, 36 k-points, with a search for the band edges over many further k-points): 19 s on 16 vCPUs (AMD EPYC).", "Together these used 9.6 vCPU-minutes.", "Of these, the runs added for a study of the band edges with spin–orbit coupling (methods run: r²SCAN+SOC) used 5.1 vCPU-minutes.", "A calculation may also rest on runs that weren't added for it."]}}